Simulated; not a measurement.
{"formula": "C4H12AgNS5", "space_group": "Cc", "property": "orbital make-up of the electronic states", "method": {"name": "r²SCAN+rVV10, with Löwdin's projections of the states", "program": "our DFT code", "known_error": "In our tests on 61 crystals, our DFT code and VASP agreed within 0.05 eV on a centre and 1 point on a share nine times in ten, but another choice of orbitals often changes a share by 10 to 60% of itself, and typically moves a centre by 0.1 eV, or by 0.3 for an early metal's d and 0.7 for a metal's p."}, "notes": ["Our DFT code projects the states on free atoms' orbitals, made orthogonal by Löwdin's method, and our own script averages over energy, so counts and shares are approximate.", "A shell's centre is the mean energy of the middle 80% of its filled states, over all its element's atoms, and its marks are the means around their 10% and 90% points. Its count includes its share of the bonds, so a formally empty shell has one too.", "What a shell has below the lowest energy that is counted, as in the 2s bands of N, O and F, is left out, so its count can be short.", "Energies are from the valence-band top, and states are counted down to −12 eV. A shell may have gaps between its marks, so its centre is a mean and needn't be a level. Weight in a distant band can pull a mark far out, and the centre too.", "The shares of the highest filled and the lowest empty state are means over any states that are degenerate with them. Those within 0.3 eV can differ, since a flatter band nearby can outweigh that state.", "The rest of the states lies in shells that aren't named, such as most elements' outer s, or in no orbital, as between the atoms. Most metals' empty p shells aren't projected on, so their neighbours' counts and shares take in part of that weight.", "The remaining notes are on the crystal's structure and ground state.", "r²SCAN+rVV10 puts Cu's and Ag's filled d levels too high, so such a compound's gap is typically 0.6 to 1.1 eV too narrow, and can close."], "values": {"filled_shells": {"Ag 4d": {"electrons_per_atom": 9.8, "centre_eV": -3.37, "lower_mark_eV": -4.7, "upper_mark_eV": -1.6}, "C 2p": {"electrons_per_atom": 3.0, "centre_eV": -6.93, "lower_mark_eV": -9.3, "upper_mark_eV": -5.7}, "N 2p": {"electrons_per_atom": 2.3, "centre_eV": -7.94, "lower_mark_eV": -9.3, "upper_mark_eV": -5.8}, "H 1s": {"electrons_per_atom": 0.6, "centre_eV": -6.83, "lower_mark_eV": -9.3, "upper_mark_eV": -5.8}, "S 3p": {"electrons_per_atom": 4.1, "centre_eV": -3.55, "lower_mark_eV": -6.7, "upper_mark_eV": -0.8}}, "shares_within_0.3_eV_of_the_valence_band_top_percent": {"S 3p": 75, "Ag 4d": 19, "C 2p": 1, "the rest": 5}, "shares_within_0.3_eV_of_the_conduction_band_bottom_percent": {"S 3p": 72, "H 1s": 2, "C 2p": 1, "Ag 4d": 1, "the rest": 24}, "shares_of_the_highest_filled_state_percent": {"S 3p": 77, "Ag 4d": 18, "C 2p": 1, "the rest": 4}, "shares_of_the_lowest_empty_state_percent": {"S 3p": 72, "Ag 4d": 1, "H 1s": 1, "C 2p": 1, "the rest": 24}}, "structure": {"cell": {"a": 10.742, "b": 18.007, "c": 7.054, "beta": 124.45}, "sites": [["Ag", "4a", -0.0143, 0.0195, -0.0062], ["C", "4a", 0.0168, 0.3137, 0.0342], ["C", "4a", 0.0463, 0.3159, 0.7156], ["C", "4a", 0.0718, 0.4304, 0.9204], ["C", "4a", 0.2645, 0.3338, 0.1085], ["N", "4a", 0.0997, 0.3487, 0.9444], ["H", "4a", 0.0375, 0.2541, 0.0479], ["H", "4a", 0.06, 0.3373, 0.203], ["H", "4a", 0.0665, 0.2563, 0.738], ["H", "4a", 0.1166, 0.4531, 0.0905], ["H", "4a", 0.1107, 0.3413, 0.6565], ["H", "4a", 0.1319, 0.4542, 0.8517], ["H", "4a", 0.2807, 0.2739, 0.1137], ["H", "4a", 0.3005, 0.355, 0.2769], ["H", "4a", 0.3253, 0.3616, 0.0474], ["H", "4a", 0.3971, 0.174, 0.4148], ["H", "4a", 0.4264, 0.172, 0.0975], ["H", "4a", 0.4505, 0.0603, 0.3049], ["S", "4a", 0.1546, 0.1195, 0.9929], ["S", "4a", 0.178, 0.1482, 0.5345], ["S", "4a", 0.2043, 0.0729, 0.7775], ["S", "4a", 0.3445, 0.4311, 0.6547], ["S", "4a", 0.4501, 0.3314, 0.8072]], "relaxed_in": "r²SCAN+rVV10", "starting_structure": "a calculated one from the Materials Project"}, "ground_state": {"method": "r²SCAN+rVV10", "program": "our DFT code", "energy_above_hull_meV_per_atom": 89, "magnetic_order": "none"}, "run_times": {"this_property": ["Our DFT code, r²SCAN+rVV10 single point with density of states (46 atoms, 4×4×4 k-mesh, 9×9×9 k-mesh for the density of states): 3.6 min on 16 vCPUs (AMD EPYC)."]}}